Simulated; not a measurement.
{"formula": "Co2Pd5Pt5", "space_group": "C2/m", "property": "magnetocrystalline anisotropy and orbital moments", "method": {"name": "r²SCAN with spin–orbit coupling, in the projected form, by second variation, summed by tetrahedra", "program": "dft", "known_error": "On 20 ferromagnetic metals in our tests, given their measured structures and orders, it had the measured easy direction for 16 and the anisotropy constant within a factor of two for 10, but another order can reverse its sign. r²SCAN has no unique form for spins that can tilt. On 60 random magnets with small cells, in the DFT code but with smearing, older PAW data and coarser k-meshes, the spin–orbit part in its multicollinear form, which we trust less, differed from the projected form's by a median of 21%, and had the other sign for 6. In the projected form, second variation came within 10% of self-consistent runs for 56 of the 58 of those that had both."}, "notes": ["The anisotropy is for 0 K, and includes the dipolar energy. We haven't tested the orbital moments against measurements.", "An element's sites are numbered as they come in the structure.", "The remaining notes are on the crystal's structure and ground state.", "r²SCAN puts the magnetic metals Cr, Fe and Co too low in energy beside many of their compounds, so one that has been made can seem unstable, most of all where that element is among its competing phases.", "r²SCAN can give a metal moments that are too large, or that the real one lacks, and can choose the wrong order."], "caution": "Some of these results are doubtful; see the notes after them.", "structure": {"cell": {"a": 11.616, "b": 3.871, "c": 8.692, "beta": 116.31}, "sites": [["Co", "4i", 0.0839, 0, 0.753], ["Pd", "2a", 0, 0, 0], ["Pd", "4i", 0.1639, 0, 0.4999], ["Pd", "4i", 0.2551, 0, 0.2521], ["Pt", "2d", 0, 0.5, 0.5], ["Pt", "4i", 0.3322, 0, 0.9994], ["Pt", "4i", 0.4215, 0, 0.7495]], "relaxed_in": "r²SCAN", "starting_structure": "a calculated one from the Alexandria database"}, "values": {"anisotropy_constant_MJ_per_m3": 0.12, "anisotropy_energy_meV_per_magnetic_atom": 0.066, "easy_axis": "[1 0 0.45]", "hard_axis": "[0.09 0 1]", "direction_is_clear_of_the_k_point_error": false, "spin_magnetisation_T": 0.5, "orbital_moments_μB": {"spins along [1 0 0.45]": {"Co": 0.064, "Pd2": 0.021, "Pd3": 0.003, "Pt1": 0.083, "Pt2": 0.096, "Pt3": 0.115}, "spins along b": {"Co": 0.092, "Pd2": 0.012, "Pd3": 0.007, "Pt1": 0.096, "Pt2": 0.09, "Pt3": 0.09}}}, "ground_state": {"method": "r²SCAN", "program": "dft", "energy_above_hull_meV_per_atom": 27, "magnetic_order": "ferromagnetic"}, "notes_on_the_results": {"notes": ["Spin–orbit coupling is added to the collinear state by second variation. In r²SCAN the spin moments within atomic spheres are Co 2.32, Pd1 0.31, Pd2 0.34, Pd3 0.27, Pt1 0.38, Pt2 0.34, Pt3 0.34 μB. The magnetic atoms are taken to be those of Co.", "The easiest direction comes out as [1 0 0.45]. Spins along b cost 0.066 meV per magnetic atom more, and along [0.09 0 1], the hardest, 1.384. The barrier between the first two is K = 0.120 MJ/m³, to within about 0.099 from the k-points and how they are summed. K is too near its error, so which direction is easier isn't settled.", "In meV per magnetic atom, the energy along b less that along [1 0 0.45] is made of +0.059 from spin–orbit coupling in second variation with smearing, +0.014 from removing the smearing and −0.007 from the dipolar fields between the atoms (without a sample's shape). Half the change in each element's spin–orbit energy is Co −0.416, Pd −0.397, Pt +0.914. That splits what two elements cause together equally between them, and would add up to the first part if second order were exact.", "Orbital moments are means over a site's atoms, projected on orthogonalised (Löwdin) atomic orbitals, in second variation, and positive where parallel to the atom's spin.", "The anisotropy field 2|K|/M would be 0.60 T and the hardness 0.77, but no field, magnetic hardness or energy product is given as a value, since K's sign isn't settled.", "The elements' parts nearly cancel, so second variation may be far off a self-consistent result.", "The dipolar part is summed over the spin density of the run without spin–orbit coupling. It leaves out each atom's field on itself, taking an atom to be all the points that lie nearest to it.", "In its projected form, r²SCAN sees the spin density only along the direction that is being tested, so a tilt of the spins away from that direction has no exchange field.", "The finest k-mesh has 6,480 points. The directions' energies are summed on it by tetrahedra, which have no smearing but converge more slowly with the k-mesh. The density, the spin and orbital moments and the elements' shares have a Gaussian smearing of 0.1 eV. The PAW data and the cutoff, of 627 eV, are the defaults of the DFT code."]}, "run_times": {"this_property": ["r²SCAN single point (12 atoms, 240 k-points, spin-polarised): 63 s on 8 vCPUs (Intel Xeon).", "NumPy and SciPy, dipolar sum over the spin density: 4 s on 8 vCPUs (Intel Xeon).", "r²SCAN single point with force-theorem magnetic anisotropy, continued from the converged state, 2 runs (12 atoms, 240 k-points, spin-polarised): 8.5 min (1,920-point k-mesh for the non-self-consistent bands) and 20 min (6,480-point k-mesh for the non-self-consistent bands) on 8 vCPUs (Intel Xeon).", "Together these used 3.9 vCPU-hours."]}}